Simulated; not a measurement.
{"formula": "ScZrAl2", "space_group": "Cmmm", "property": "magnetic ground state among collinear orders", "method": {"name": "r²SCAN", "program": "dft", "known_error": "On metals with no moment on V to Ni or in an f shell in our tests, it told rightly whether a magnet has a net moment or is an antiferromagnet in 4 of 7, gave moments to 7 of 18 that have no magnetic order, and made weak magnets' moments several times too large. Its competing phases and elements may have used any of our builds. Put on one zero, their energies agreed within 0.13 meV per atom in nine of ten, but about one magnetic run in fifty ended in another state."}, "notes": ["The moments are spins alone, and a site's is that within a sphere whose radius is about 0.4 of its atom's shortest bond."], "caution": "Some of these results are doubtful; see the notes after them.", "values": {"magnetic_order": "antiferromagnetic", "kind_of_order_is_decided_in_this_method": true, "net_moment_μB_per_formula_unit": 0.0, "site_moments_μB": {"Sc": [0.27, -0.27], "Zr": [0.12, -0.12]}, "list_of_orders": [{"order": "the ground state's order (spins opposed in none of the Sc–Sc pairs at 3.03 Å and all at 5.17 Å)", "energy_meV_per_magnetic_atom": -4.6}, {"order": "parallel spins", "energy_meV_per_magnetic_atom": 0}, {"order": "spins opposed in all of the Sc–Sc pairs at 3.03 Å and none at 5.17 Å (0.1 μB on Sc)", "energy_meV_per_magnetic_atom": 5.7}, {"order": "no moments", "energy_meV_per_magnetic_atom": 7.8}]}, "structure": {"cell": {"a": 6.099, "b": 8.356, "c": 3.025}, "sites": [["Sc", "2a", 0, 0, 0], ["Zr", "2b", 0.5, 0, 0], ["Al", "4f", 0.25, 0.25, 0.5]], "relaxed_in": "r²SCAN", "starting_structure": "a calculated one from the Alexandria database"}, "ground_state": {"method": "r²SCAN", "program": "dft", "energy_above_hull_meV_per_atom": 44}, "notes_on_the_results": {"notes": ["By their coarse meshes of k-points, the list's energies can be several meV off.", "Spins are parallel out to 3.02 Å, and opposed in all of the Sc–Sc pairs at 5.17 Å and in all at 5.99 Å. The spins form alternating (010) layers, 4.2 Å apart. DFT often gives a metal weak moments that the real one lacks, so this one's may not be real.", "This is the lowest state found from eight collinear starts. The list's distances and energies, per Sc, are from rougher runs with fewer k-points, on the structure relaxed from parallel spins. With the two compared states relaxed and with the full k-points, this state lies 6.7 meV per Sc below parallel spins."]}}